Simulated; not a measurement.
{"formula": "Ba2Zn3Al", "space_group": "Fmmm", "property": "plasma frequency and Fermi velocity", "method": {"name": "r²SCAN", "program": "The DFT code and BoltzTraP2 26.3.1", "known_error": "In our tests on 28 metals, its plasma frequencies missed the measured ones by 13% in the median and were mostly too high, most of all in the magnets Fe and FeSn, at 1.7 and 2.6 times the measured."}, "notes": ["BoltzTraP2 interpolated the bands from 14330 irreducible k-points. The sums over the Fermi surface are at 300 K, without spin–orbit coupling. The plasma frequency is Drude's, unscreened. All electrons are taken to have one mean free path λ, which isn't calculated. Correlations that make electrons heavier are left out."], "caution": "The crystal's structure or ground state is in some doubt; see the notes after the results.", "values": {"plasma_frequency_eV": 3.45, "rms_fermi_velocity_1e5_m_per_s": 4.16, "resistivity_times_mean_free_path_1e-16_ohm_m2": 20.9, "lowest_plasma_frequency_eV": 2.41, "highest_plasma_frequency_eV": 3.97, "resistivity_times_mean_free_path_along_best_axis_1e-16_ohm_m2": 16.9, "resistivity_times_mean_free_path_along_worst_axis_1e-16_ohm_m2": 31.0}, "structure": {"cell": {"a": 10.103, "b": 8.988, "c": 15.543}, "sites": [["Ba", "8f", 0.25, 0.25, 0.25], ["Ba", "8g", 0.2349, 0, 0], ["Zn", "8i", 0, 0, 0.1688], ["Zn", "16m", 0, 0.2536, 0.0829], ["Al", "8i", 0, 0, 0.3357]], "relaxed_in": "r²SCAN", "starting_structure": "a guess, made by putting other elements into a known structure and scaling its cell"}, "ground_state": {"method": "r²SCAN", "program": "dft", "energy_above_hull_meV_per_atom": 61, "magnetic_order": "none"}, "notes_on_the_results": {"notes": ["The plasma frequency is 3.97 eV along b, 3.76 along c and 2.41 along a, with a root mean square of 3.45. On their own k-mesh, these sums have 0.77 states per eV and atom at the Fermi level.", "The resistivity times λ is 16.9 × 10⁻¹⁶ Ω m² along b, 19.3 along c and 31.0 along a, with a harmonic mean of 20.9.", "The remaining notes are on the crystal's structure and ground state.", "The crystal's relaxation moved far from the starting structure.", "Another structure of this formula, one from Alexandria in space group Cm, lies 30 meV per atom below the crystal."]}, "run_times": {"this_property": ["r²SCAN single point with band energies, 21 runs (12 atoms, 147 k-points): from 9 s (bands at 50 k-points) to 2.5 min (bands at 2,047 k-points) on 16 vCPUs, summing to 19 min.", "BoltzTraP2, band interpolation and Boltzmann transport, 5 runs (12 atoms, 9 bands): from 3 s (50 irreducible k-points) to 25 s (1,915 irreducible k-points) on 4 vCPUs (AMD EPYC), summing to 43 s.", "BoltzTraP2, band interpolation and Boltzmann transport, 2 runs (12 atoms, 9 bands): 90 s (5,267 irreducible k-points) and 11 min (14,330 irreducible k-points) on 32 vCPUs (Intel Xeon).", "Together these used 12 vCPU-hours."]}}